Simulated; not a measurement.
{"formula": "Mg2Ni3Sn2", "space_group": "R3m", "property": "relaxed structure and formation energy", "method": {"name": "r²SCAN", "program": "dft", "known_error": "On alloys and other crystals with few anions or none in our tests, it missed measured formation enthalpies by 0.05 eV per atom and volumes by 1.5% on average. Its competing phases and elements may have used one too. Put on one zero, their energies agreed within 0.13 meV per atom in nine of ten, but about one magnetic run in fifty ended in another state."}, "notes": ["A learned potential took the relaxation's first steps, and DFT finished it. No distortion of lower symmetry was looked for, except any that an order of spins or orbitals brings, so the crystal may be unstable against one.", "The values with spin–orbit coupling rest on a further run, with no atom moved. All the others leave it out.", "The hull is built from a list of measured and predicted phases of these elements, in the same method. Most of those were relaxed by a learned potential and then loosely by DFT, which in a few left the potential's cell as it was.", "In our tests the cohesive energies of 22 transition metals missed by 0.4 eV per atom on average, and a compound carries its elements' errors in proportion.", "The states at the Fermi level are averaged over about 0.1 eV.", "A label such as Mg1 counts that element's sites, in the structure's order.", "The formation energy is relative to hcp Mg, ferromagnetic fcc Ni and grey Sn.", "Our list of phases has no other structure of this formula, so none was compared.", "r²SCAN puts grey tin, the reference for Sn, about 0.1 eV per atom too far below white tin, the metal (against the real difference in Mehl et al., arXiv:2010.07168). So a metal's formation energy can be about 0.1 eV too high for each Sn atom, as our fit to measured intermetallics also finds, with a wide scatter. That changes its energy above the hull only where elemental Sn is a competing phase."], "structure": {"cell": {"a": 4.31, "c": 20.846}, "sites": [["Mg", "3a", 0, 0, 0], ["Mg", "3a", 0, 0, 0.4903], ["Ni", "3a", 0, 0, 0.125], ["Ni", "3a", 0, 0, 0.6166], ["Ni", "3a", 0, 0, 0.8712], ["Sn", "3a", 0, 0, 0.2485], ["Sn", "3a", 0, 0, 0.7438]], "relaxed_in": "r²SCAN", "before_relaxation": {"source": "a calculated one from the Open Quantum Materials Database", "space_group": "R3m", "cell": {"a": 4.344, "c": 21.031}, "sites": [["Mg", "3a", 0, 0, 0], ["Mg", "3a", 0, 0, 0.4911], ["Ni", "3a", 0, 0, 0.1248], ["Ni", "3a", 0, 0, 0.6172], ["Ni", "3a", 0, 0, 0.8713], ["Sn", "3a", 0, 0, 0.2488], ["Sn", "3a", 0, 0, 0.7439]]}}, "values": {"formation_energy_eV_per_atom": -0.277, "energy_above_hull_meV_per_atom": 0, "cohesive_energy_eV_per_atom": 3.69, "band_gap_eV": 0.0, "states_at_fermi_level_per_eV_per_atom": 0.49, "unenhanced_sommerfeld_coefficient_mJ_per_K2_per_mol_of_atoms": 1.16, "density_g_per_cm3": 6.86, "volume_Å3_per_atom": 15.97, "magnetic_order": "none", "formation_energy_with_spin_orbit_eV_per_atom": -0.276, "band_gap_with_spin_orbit_eV": 0.0, "states_at_fermi_level_with_spin_orbit_per_eV_per_atom": 0.5, "dimensions_of_bonding": 3, "is_polar": true, "nearest_neighbours_Å": {"Ni–Sn": 2.57, "Mg–Ni": 2.58}, "neighbours": {"Mg1": "5 Ni (1 at 2.61, 1 at 2.68 and 3 at 2.70 Å) and 6 Sn (3 at 2.96 and 3 at 3.05 Å)", "Mg2": "7 Ni (3 at 2.58, 1 at 2.63 and 3 at 2.68 Å) and 3 Sn at 2.99 Å [3 more Sn at 3.14 Å]", "Ni1": "4 Sn (1 at 2.57 and 3 at 2.68 Å), 4 Mg (3 at 2.58 and 1 at 2.61 Å) and 3 Ni at 2.99 Å", "Ni2": "4 Sn (3 at 2.59 and 1 at 2.65 Å), 4 Mg (1 at 2.63 and 3 at 2.70 Å) and 3 Ni at 2.98 Å", "Ni3": "4 Sn (3 at 2.65 and 1 at 2.66 Å), 4 Mg at 2.68 Å and 6 Ni (3 at 2.98 and 3 at 2.99 Å)", "Sn1": "7 Ni (1 at 2.57, 3 at 2.59 and 3 at 2.65 Å) and 6 Mg (3 at 3.05 and 3 at 3.14 Å)", "Sn2": "5 Ni (1 at 2.65, 1 at 2.66 and 3 at 2.68 Å) and 6 Mg (3 at 2.96 and 3 at 2.99 Å)"}, "lowest_mixture_of_other_formulas": [{"formula": "MgNi2Sn", "space_group": "Fm-3m", "share_of_atoms": 0.571, "formation_energy_eV_per_atom": -0.233, "structure_is_from": "the Materials Project"}, {"formula": "MgNiSn", "space_group": "Pnma", "share_of_atoms": 0.429, "formation_energy_eV_per_atom": -0.274, "structure_is_from": "Alexandria"}], "energy_above_that_mixture_meV_per_atom": -27}, "notes_on_the_results": {"notes": ["The relaxed crystal is itself among the listed phases, one from OQMD.", "No lower state came from starting with parallel or opposed spins."]}, "run_times": {"relaxation_and_ground_state": ["The learned potential PET-OMat, first guess at the structure, which DFT may not use (7 atoms): 7 s on 4 vCPUs (Intel Xeon).", "r²SCAN single point, 7 runs: from 9 s (7 atoms, 256 k-points, light settings) to 34 s (14 atoms, 128 k-points, spin-polarised, light settings) on 4 vCPUs (AMD EPYC), summing to 2.3 min.", "r²SCAN single point, 2 runs (14 atoms, 128 k-points, spin-polarised, light settings): 17 to 20 s each on 16 vCPUs (AMD EPYC).", "r²SCAN relaxation (7 atoms, 392 k-points, 5 steps): 20 s on 4 vCPUs (AMD EPYC).", "r²SCAN single point with band energies (7 atoms, 500 k-points, bands at 213 k-points): 32 s on 4 vCPUs (AMD EPYC).", "r²SCAN single point with density of states (7 atoms, 196 k-points, 1,568-point k-mesh for the density of states): 23 s on 4 vCPUs (AMD EPYC).", "r²SCAN+SOC single point with density of states (7 atoms, 196 k-points, 1,568-point k-mesh for the density of states): 23 s on 16 vCPUs (AMD EPYC).", "Together these used 31 vCPU-minutes."]}}